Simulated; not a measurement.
{"formula": "La2CuPdO6", "space_group": "P2_1/c", "property": "relaxed structure and formation energy", "method": {"name": "r²SCAN", "program": "dft", "known_error": "On oxides and halides in our tests, it missed measured formation enthalpies by 0.07 eV per atom and volumes by 1% on average. Its competing phases and elements may have used any of our builds. Put on one zero, their energies agreed within 0.13 meV per atom in nine of ten, but about one magnetic run in fifty ended in another state."}, "notes": ["A learned potential took the relaxation's first steps, and DFT finished it. No distortion of lower symmetry was looked for, except any that an order of spins or orbitals brings, so the crystal may be unstable against one.", "The hull is built from a list of measured and predicted phases of these elements, in the same method. Most of those were relaxed by a learned potential and then loosely by DFT, which in a few left the potential's cell as it was.", "In our tests the cohesive energies of 22 transition metals missed by 0.4 eV per atom on average, and a compound carries its elements' errors in proportion.", "The states at the Fermi level are averaged over about 0.1 eV.", "A label such as O1 counts that element's sites, in the structure's order.", "Our list of phases has no other structure of this formula, so none was compared.", "r²SCAN binds monovalent Cu in oxides too weakly against divalent Cu and the metal, by about 0.1 eV for each Cu atom in our test against measurement. So it makes Cu₂O unstable against CuO and Cu, though the real one is stable.", "Without a U, r²SCAN can turn an insulating oxide or halide with moments into a metal.", "r²SCAN can give a metal moments that are too large, or that the real one lacks, and can choose the wrong order."], "structure": {"cell": {"a": 5.588, "b": 5.64, "c": 9.597, "beta": 125.53}, "sites": [["La", "4e", 0.2585, 0.0439, 0.7497], ["Cu", "2a", 0, 0, 0], ["Pd", "2d", 0.5, 0, 0.5], ["O", "4e", 0.1659, 0.0172, 0.2475], ["O", "4e", 0.2549, 0.7118, 0.0431], ["O", "4e", 0.3316, 0.212, 0.0429]], "relaxed_in": "r²SCAN", "before_relaxation": {"source": "a calculated one from the Alexandria database", "space_group": "P2_1/c", "cell": {"a": 5.601, "b": 5.788, "c": 9.639, "beta": 125.44}, "sites": [["La", "4e", 0.2625, 0.0571, 0.7495], ["Cu", "2a", 0, 0, 0], ["Pd", "2d", 0.5, 0, 0.5], ["O", "4e", 0.1555, 0.0259, 0.2467], ["O", "4e", 0.2507, 0.7044, 0.0473], ["O", "4e", 0.3448, 0.2059, 0.0473]]}}, "values": {"formation_energy_eV_per_atom": -2.234, "energy_above_hull_meV_per_atom": 0, "cohesive_energy_eV_per_atom": 5.52, "band_gap_eV": 0.0, "states_at_fermi_level_per_eV_per_atom": 0.21, "unenhanced_sommerfeld_coefficient_mJ_per_K2_per_mol_of_atoms": 0.5, "density_g_per_cm3": 7.34, "volume_Å3_per_atom": 12.31, "magnetic_order": "ferromagnetic", "kind_of_order_is_decided_in_this_method": true, "net_moment_μB_per_formula_unit": 1.0, "dimensions_of_bonding": 3, "is_polar": false, "nearest_neighbours_Å": {"Cu–O": 1.99, "Pd–O": 2.03, "La–O": 2.41}, "neighbours": {"La": "8 O at 2.41 to 2.77 Å [2 more O at 3.20 to 3.22 Å]", "Cu": "6 O (2 at 1.99 and 4 at 2.04 Å) [CuO₆ octahedron]", "Pd": "6 O (4 at 2.03 and 2 at 2.04 Å) [PdO₆ octahedron]", "O1": "1 Cu at 1.99 Å, 1 Pd at 2.03 Å (Cu–O–Pd 153°) and 2 La at 2.41 and 2.53 Å", "O2": "1 Pd at 2.03 Å, 1 Cu at 2.04 Å (Pd–O–Cu 154°) and 3 La (1 at 2.44, 1 at 2.64 and 1 at 2.77 Å)", "O3": "1 Pd at 2.04 Å, 1 Cu at 2.04 Å (Pd–O–Cu 154°) and 3 La (1 at 2.45, 1 at 2.63 and 1 at 2.77 Å)"}, "shortest_distances_of_other_pairs_Å": {"La–Cu": 3.23, "La–Pd": 3.23, "La–La": 3.9, "Cu–Pd": 3.91}, "lowest_mixture_of_other_formulas": [{"formula": "LaCuO3", "space_group": "R-3c", "share_of_atoms": 0.5, "formation_energy_eV_per_atom": -2.266, "structure_is_from": "the Materials Project"}, {"formula": "La2Pd2O7", "space_group": "Fd-3m", "share_of_atoms": 0.275, "formation_energy_eV_per_atom": -2.019, "structure_is_from": "Alexandria"}, {"formula": "La2Pd2O5", "space_group": "P4_2/m", "share_of_atoms": 0.225, "formation_energy_eV_per_atom": -2.401, "structure_is_from": "the Materials Project"}], "energy_above_that_mixture_meV_per_atom": -6}, "notes_on_the_results": {"notes": ["Through its 8 O, La shares faces with 1 Cu and 1 Pd, edges with 4 La, 2 Cu and 2 Pd, and corners with 6 La, 1 Cu and 1 Pd. Through its 6 O, Cu shares faces with 2 La, edges with 4 La, and corners with 2 La and 6 Pd. Through its 6 O, Pd shares faces with 2 La, edges with 4 La, and corners with 2 La and 6 Cu.", "The formation energy is relative to double hcp La, fcc Cu, fcc Pd (ferromagnetic in r²SCAN, unlike the real metal; the moments lower that metal by about 10 meV per Pd atom) and O₂ molecules.", "The relaxed crystal is itself among the listed phases, one from Alexandria.", "Its electrons could fill whole bands, but these overlap the next by at least 0.81 eV."]}, "run_times": {"relaxation_and_ground_state": ["The learned potential PET-MAD, first guess at the structure, which DFT may not use (20 atoms): 17 s on 4 vCPUs (Intel Xeon).", "r²SCAN single point, 2 runs (20 atoms): 14 s (72 k-points, light settings) and 22 s (36 k-points, spin-polarised) on 4 vCPUs (AMD EPYC).", "r²SCAN single point, 20 runs (spin-polarised): from 10 s (20 atoms, 72 k-points, light settings) to 6.7 min (80 atoms, 144 k-points) on 16 vCPUs, summing to 21 min.", "r²SCAN relaxation, 4 runs (spin-polarised): from 1.8 min (20 atoms, 150 k-points, 10 steps) to 6.4 min (80 atoms, 40 k-points, 10 steps) on 16 vCPUs, summing to 18 min.", "r²SCAN single point with band energies, 2 runs (20 atoms, 576 k-points, spin-polarised): 64 s (bands at 37 k-points) and 2.4 min (bands at 261 k-points) on 16 vCPUs.", "Together these used 11 vCPU-hours."]}}